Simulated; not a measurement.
{"formula": "KVO3", "space_group": "Pbcm", "property": "relaxed structure and formation energy", "method": {"name": "r²SCAN", "program": "dft", "known_error": "On oxides and halides in our tests, it missed measured formation enthalpies by 0.07 eV per atom and volumes by 1% on average. Its competing phases and elements may have used one too. Put on one zero, their energies agreed within 0.13 meV per atom in nine of ten, but about one magnetic run in fifty ended in another state."}, "notes": ["A learned potential took the relaxation's first steps, and DFT finished it. No distortion of lower symmetry was looked for, except any that an order of spins or orbitals brings, so the crystal may be unstable against one.", "The hull is built from a list of measured and predicted phases of these elements, in the same method. Most of those were relaxed by a learned potential and then loosely by DFT, which in a few left the potential's cell as it was.", "In our tests the cohesive energies of 22 transition metals missed by 0.4 eV per atom on average, and a compound carries its elements' errors in proportion.", "A label such as O1 counts that element's sites, in the structure's order.", "The formation energy is relative to bcc K, bcc V and O₂ molecules.", "In a chromate or an alkali metal's vanadate, the gap in r²SCAN can be too wide, as four were by 15 to 23% in our tests."], "values": {"formation_energy_eV_per_atom": -2.542, "energy_above_hull_meV_per_atom": 0, "cohesive_energy_eV_per_atom": 5.35, "band_gap_eV": 3.42, "gap_is_direct": false, "least_direct_gap_eV": 3.45, "density_g_per_cm3": 2.93, "volume_Å3_per_atom": 15.67, "magnetic_order": "none", "dimensions_of_bonding": 3, "is_polar": false, "nearest_neighbours_Å": {"V–O": 1.63, "K–O": 2.71}, "neighbours": {"K": "10 O at 2.71 to 3.43 Å [2 more O at 3.97 Å]", "V": "4 O (1 at 1.63, 1 at 1.65 and 2 at 1.80 Å) [VO₄ tetrahedron, uneven bonds, angles 103 to 111°]", "O1": "2 V at 1.80 Å (143° apart) and 2 K at 2.78 Å", "O2": "1 V at 1.65 Å and 4 K (1 at 2.75, 1 at 2.88 and 2 at 3.09 Å)", "O3": "1 V at 1.63 Å and 4 K (1 at 2.71, 1 at 3.13 and 2 at 3.43 Å)"}, "shortest_distances_of_other_pairs_Å": {"V–V": 3.41, "K–V": 3.48, "K–K": 3.65}, "lowest_mixture_of_other_formulas": [{"formula": "K3V5O14", "space_group": "P31m", "share_of_atoms": 0.55, "formation_energy_eV_per_atom": -2.544, "structure_is_from": "the Materials Project"}, {"formula": "K5V3O10", "space_group": "P4_12_12", "share_of_atoms": 0.45, "formation_energy_eV_per_atom": -2.498, "structure_is_from": "the Materials Project"}], "energy_above_that_mixture_meV_per_atom": -19}, "measured": ["Measured at an unlisted temperature: a = 5.176 Å, b = 10.794 Å and c = 5.680 Å (Hawthorne and Calvo, Journal of Solid State Chemistry 22, 157, 1977; COD 1527491). The relaxed volume is 1.2% smaller. In the measured cell, the relaxed fractional coordinates put every atom within 0.04 Å of its measured place.", "Measured: band gap 3.1 eV (powder, 295 K, diffuse reflectance).", "Measured: density 2.848 g/cm³ (orthorhombic, calculated from measured cell, X-ray density).", "Measured: density 2.9 g/cm³ (orthorhombic, directly measured).", "Measured: formation enthalpy -1170 kJ/mol (orthorhombic).", "Measured: formation enthalpy -1170 kJ/mol, or -2.425 eV/atom (orthorhombic).", "Measured: volume 15.87 Å³/atom (diffraction)."], "structure": {"cell": {"a": 5.189, "b": 10.683, "c": 5.653}, "sites": [["K", "4d", 0.0616, 0.1041, 0.25], ["V", "4d", 0.4761, 0.8396, 0.25], ["O", "4c", 0.4126, 0.25, 0], ["O", "4d", 0.1594, 0.851, 0.25], ["O", "4d", 0.3932, 0.4787, 0.25]], "relaxed_in": "r²SCAN", "before_relaxation": {"source": "a measured one from the Crystallography Open Database", "space_group": "Pbcm", "cell": {"a": 5.176, "b": 10.794, "c": 5.68}, "sites": [["K", "4d", 0.0643, 0.1046, 0.25], ["V", "4d", 0.4765, 0.8383, 0.25], ["O", "4c", 0.4112, 0.25, 0], ["O", "4d", 0.1602, 0.8514, 0.25], ["O", "4d", 0.3893, 0.4759, 0.25]]}}, "notes_on_the_results": {"notes": ["Through its 4 O, V shares corners with 2 V (V–O–V 143°). That count leaves out K.", "Another structure of this formula, one built by analogy with a form of NaVO₃, in space group C2/c, lies 6 meV per atom above the crystal.", "The relaxed crystal is itself among the listed phases, one from the Materials Project, and the Materials Project or the COD lists a sample in its space group.", "No moments survive from a start with parallel spins.", "The band gap is indirect, from a point near k = (0.5, 0, 0.33) to the zone-boundary point k = (0.5, 0, 0). The least direct gap lies at the zone-boundary point k = (0.5, 0, 0). Here k is in the reciprocal axes of the conventional cell."]}, "run_times": {"relaxation_and_ground_state": ["r²SCAN single point, 2 runs (20 atoms): 15 s (36 k-points, spin-polarised) and 18 s (144 k-points) on 4 vCPUs (AMD EPYC).", "r²SCAN relaxation (20 atoms, 36 k-points, 7 steps): 9 s on 16 vCPUs (Intel Xeon).", "r²SCAN single point with band energies (20 atoms, 36 k-points, bands at 73 k-points): 8 s on 16 vCPUs (AMD EPYC).", "r²SCAN single point with band energies (20 atoms, 36 k-points, bands at 11 k-points): 9 s on 4 vCPUs (AMD EPYC).", "Together these used 7.3 vCPU-minutes."]}}